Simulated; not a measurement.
{"formula": "Ba3In2O5Se", "space_group": "P4/mmm", "property": "dielectric response", "method": {"name": "r²SCAN perturbation theory, at 0 K", "program": "dft", "known_error": "In our tests against measurements, in r²SCAN, electronic permittivities of main-group and closed-shell compounds were typically 4% too high (65 crystals), and static ones from 20 to 40 were 16% off (20, mostly measured at room temperature)."}, "notes": ["In our tests on crystals that have gaps under 1.5 eV and no Pb or Bi, the electronic permittivity was up to 40% off.", "The indices and the reflectance, at normal incidence, hold well below the gap and above the vibrations, and the polarisability is by Clausius and Mossotti's relation. A single permittivity is a mean over directions, and the single index and the reflectance follow from the mean electronic permittivity. The principal indices are listed lowest first, and the birefringence is their spread.", "Tensors have x along a and y in the plane of a and b, and a Born tensor is that of the atom at its site's listed position, with a row for each direction of the field. An element's sites are numbered in the structure's order.", "The listed frequencies are harmonic, at Γ and transverse, with each degenerate set given once. Stability away from Γ wasn't calculated.", "The remaining notes are on the crystal's structure and ground state.", "The gap of an oxide of Zn, Cd, In or tetravalent Sn in r²SCAN is often half the real one."], "caution": "Some of these results are doubtful; see the notes after them.", "values": {"static_permittivity": 32.1, "electronic_permittivity": 4.78, "ionic_permittivity": 27.3, "refractive_index": 2.19, "principal_refractive_indices": [2.178, 2.178, 2.202], "birefringence": 0.024, "reflectance_below_the_gap": 0.139, "electronic_polarisability_Å3_per_formula_unit": 27.8, "static_permittivity_tensor": [[25.6, 0, 0], [0, 25.6, 0], [0, 0, 45.0]], "electronic_permittivity_tensor": [[4.75, 0, 0], [0, 4.75, 0], [0, 0, 4.85]], "born_charges_e": [{"site": "Ba1", "mean": 2.86, "tensor": [[2.72, 0, 0], [0, 2.72, 0], [0, 0, 3.14]]}, {"site": "Ba2", "mean": 2.53, "tensor": [[2.53, 0, 0], [0, 2.53, 0], [0, 0, 2.54]]}, {"site": "In", "mean": 3.46, "tensor": [[3.51, 0, 0], [0, 3.51, 0], [0, 0, 3.35]]}, {"site": "O1", "mean": -2.52, "tensor": [[-2.01, 0, 0], [0, -2.01, 0], [0, 0, -3.54]]}, {"site": "O2", "mean": -2.49, "tensor": [[-2.99, 0, 0], [0, -2.24, 0], [0, 0, -2.24]]}, {"site": "Se", "mean": -2.35, "tensor": [[-2.33, 0, 0], [0, -2.33, 0], [0, 0, -2.39]]}], "infrared_active_frequencies_cm-1": [52, 55, 95, 110, 118, 140, 161, 241, 269, 557, 691], "permittivity_that_each_adds": [11.4, 6.77, 0.01, 0.2, 3.43, 0.3, 0.44, 2.79, 1.38, 0.45, 0.12], "other_optical_frequencies_cm-1": [53, 117, 125, 173, 188, 188, 244, 383, 557], "highest_polar_longitudinal_frequency_cm-1": 721}, "structure": {"cell": {"a": 4.224, "c": 11.701}, "sites": [["Ba", "1a", 0, 0, 0], ["Ba", "2g", 0, 0, 0.3453], ["In", "2h", 0.5, 0.5, 0.1772], ["O", "1c", 0.5, 0.5, 0], ["O", "4i", 0, 0.5, 0.2004], ["Se", "1d", 0.5, 0.5, 0.5]], "relaxed_in": "r²SCAN", "starting_structure": "a calculated one, made by putting other elements into a structure from the Materials Project or the Crystallography Open Database and relaxing it with the learned potential PET-OMat"}, "ground_state": {"method": "r²SCAN", "program": "dft", "energy_above_hull_meV_per_atom": 0, "magnetic_order": "none"}, "notes_on_the_results": {"notes": ["The least direct gap is only 0.93 eV in r²SCAN, whose gaps are usually too narrow, so the electronic permittivity and the figures that grow with it may be too large. In our tests r²SCAN's ε∞ was 7% above measurement in GaAs, but 29% in Cu₂O, whose band edge has d states.", "Of the 27.3 that the ions add to the mean permittivity, 11.4 comes from the vibration at 52 cm⁻¹ (kinetic energy 56% Se and 36% Ba), 6.77 from that at 55 cm⁻¹ (89% Ba) and 3.43 from that at 118 cm⁻¹ (49% Ba, 20% O, 17% In and 15% Se). The polar vibrations' mean frequency, weighted by what each adds and taken over inverse squares, is 63 cm⁻¹.", "The lowest optical vibration's kinetic energy is 56% Se and 36% Ba, and the highest one's 96% O.", "The structure's symmetry forbids piezoelectricity."]}, "run_times": {"this_property": ["r²SCAN DFPT Γ-point phonons, permittivity and Born charges with their ground state (11 atoms, 128 k-points, 432-point k-mesh for the density and further k-points of its own for the field's response): 87 s on 16 vCPUs (AMD EPYC).", "r²SCAN DFPT Γ-point phonons with their ground state (11 atoms, 432 k-points): 61 s on 16 vCPUs (AMD EPYC).", "Together these used 39 vCPU-minutes."]}}